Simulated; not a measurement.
{"formula": "RbSbBrF3", "space_group": "P-1", "property": "electronic permittivity and Born charges", "method": {"name": "HSE06 perturbation theory, with the ions held, on the structure from r²SCAN", "program": "dft", "known_error": "In our tests of HSE06 on 19 crystals without moments, the electronic permittivity was typically 2% from the measured one, and at worst 35% too low."}, "notes": ["The indices and the reflectance, at normal incidence, hold well below the gap and above the vibrations, and the polarisability is by Clausius and Mossotti's relation. A single permittivity is a mean over directions, and the single index and the reflectance follow from the mean electronic permittivity. The principal indices are listed lowest first, and the birefringence is their spread.", "Tensors have x along a and y in the plane of a and b, and a Born tensor is that of the atom at its site's listed position, with a row for each direction of the field. An element's sites are numbered in the structure's order.", "The structure's stability wasn't tested in HSE06.", "The values leave out spin–orbit coupling.", "The remaining notes are on the crystal's structure and ground state.", "The gap of a halide in r²SCAN is typically 25 to 35% too narrow, by our tests."], "values": {"electronic_permittivity": 2.79, "refractive_index": 1.67, "principal_refractive_indices": [1.581, 1.686, 1.737], "birefringence": 0.155, "reflectance_below_the_gap": 0.063, "electronic_polarisability_Å3_per_formula_unit": 12.0, "electronic_permittivity_tensor": [[2.87, -0.08, -0.22], [-0.08, 2.84, -0.04], [-0.22, -0.04, 2.65]], "born_charges_e": [{"site": "Rb", "mean": 1.35, "tensor": [[1.25, 0, -0.04], [0.02, 1.36, -0.06], [-0.01, 0, 1.44]]}, {"site": "Sb", "mean": 3.56, "tensor": [[3.56, -0.24, -0.8], [-0.12, 3.38, 0.24], [-0.34, 0.12, 3.75]]}, {"site": "Br", "mean": -1.28, "tensor": [[-1.35, 0.13, 0.41], [0.13, -1.39, 0.14], [0.42, 0.12, -1.08]]}, {"site": "F1", "mean": -1.23, "tensor": [[-1.99, -0.12, -0.37], [-0.07, -0.66, -0.12], [-0.25, -0.1, -1.05]]}, {"site": "F2", "mean": -1.21, "tensor": [[-0.71, -0.22, 0.49], [-0.05, -0.9, 0.58], [0.11, 0.56, -2.03]]}, {"site": "F3", "mean": -1.2, "tensor": [[-0.76, 0.45, 0.31], [0.11, -1.8, -0.78], [0.07, -0.71, -1.03]]}]}, "structure": {"cell": {"a": 4.494, "b": 7.7, "c": 8.97, "alpha": 110.45, "beta": 100.04, "gamma": 104.07}, "sites": [["Rb", "2i", 0.0148, 0.189, 0.3504], ["Sb", "2i", 0.314, 0.6608, 0.2078], ["Br", "2i", 0.437, 0.2675, 0.0714], ["F", "2i", 0.2209, 0.2584, 0.6988], ["F", "2i", 0.305, 0.6232, 0.415], ["F", "2i", 0.3962, 0.9446, 0.3189]], "relaxed_in": "r²SCAN", "starting_structure": "a measured one from the Crystallography Open Database"}, "ground_state": {"method": "r²SCAN", "program": "dft", "energy_above_hull_meV_per_atom": 0, "magnetic_order": "none"}, "run_times": {"this_property": ["HSE06 single point (12 atoms, 12 k-points): 10 s on 16 vCPUs (AMD EPYC).", "HSE06 DFPT permittivity and Born charges with their ground state (12 atoms, 12 k-points, further k-points of its own for the field's response): 51 s on 16 vCPUs (AMD EPYC).", "Together these used 16 vCPU-minutes."]}}